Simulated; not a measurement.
{"formula": "CaCoSnO4", "space_group": "Imma", "property": "magnetic ground state among collinear orders", "method": {"name": "r²SCAN+U (U = 2.3 eV on Co)", "program": "dft", "known_error": "On oxides and halides with a U in our tests, it told rightly whether a magnet has a net moment or is an antiferromagnet in 158 of 184, missed measured ordered moments by 0.3 μB on average, and gave an order to 10 of 11 that really have none. Its competing phases and elements may have used one too. Put on one zero, their energies agreed within 0.13 meV per atom in nine of ten, but about one magnetic run in fifty ended in another state."}, "notes": ["The moments are spins alone, and a site's is that within a sphere whose radius is about 0.4 of its atom's shortest bond.", "The values with spin–orbit coupling rest on a further run, with no atom moved and the spins started along c. All the others leave it out.", "In our tests on oxides, the gap in r²SCAN with a U missed measured ones by 0.5 eV on average, and was about as often too wide as too narrow."], "caution": "Some of these results are doubtful; see the notes after them.", "values": {"magnetic_order": "antiferromagnetic", "kind_of_order_is_decided_in_this_method": true, "net_moment_μB_per_formula_unit": 0.0, "site_moments_μB": {"Co": [2.63, -2.63]}, "with_spin_orbit": {"sizes_of_spin_moments_μB": {"Co": 2.63}}, "without_it_on_the_same_k_points": {"sizes_of_spin_moments_μB": {"Co": 2.63}}, "list_of_orders": [{"order": "the ground state's order (spins opposed in all of the Co–Co pairs at 3.16 Å, none at 5.59 Å and none at 6.33 Å)", "energy_meV_per_magnetic_atom": -3.0}, {"order": "spins opposed in none of the Co–Co pairs at 3.16 Å, all at 5.59 Å and none at 6.33 Å", "energy_meV_per_magnetic_atom": -2.7}, {"order": "spins opposed in half of the Co–Co pairs at 3.16 Å, half at 5.59 Å and all at 6.33 Å", "energy_meV_per_magnetic_atom": -2.6}, {"order": "spins opposed in half of the Co–Co pairs at 3.16 Å, half at 5.59 Å and half at 6.33 Å", "energy_meV_per_magnetic_atom": -2.6}, {"order": "parallel spins", "energy_meV_per_magnetic_atom": 0}]}, "structure": {"cell": {"a": 6.32, "b": 6.333, "c": 9.224}, "sites": [["Ca", "4e", 0, 0.25, 0.6359], ["Co", "4c", 0.25, 0.25, 0.25], ["Sn", "4a", 0, 0, 0], ["O", "8h", 0, 0.0285, 0.2211], ["O", "8i", 0.2182, 0.25, 0.0076]], "relaxed_in": "r²SCAN+U (U = 2.3 eV on Co)", "starting_structure": "a calculated one from the Alexandria database"}, "ground_state": {"method": "r²SCAN+U", "program": "dft", "energy_above_hull_meV_per_atom": 57}, "notes_on_the_results": {"notes": ["By their coarse meshes of k-points, the list's energies can be several meV off.", "Spins are opposed in all of the Co–Co pairs at 3.16 Å. The spins form alternating (100) layers, 3.2 Å apart.", "This is the lowest state found from nine collinear starts. The list's distances and energies, per Co, are from rougher runs with fewer k-points, on the structure relaxed from parallel spins. With the full k-points, and relaxed only where that promised a gain, this state lies 2.9 meV per Co below parallel spins. Relaxing this order promised next to no gain, so its structure is the one to which the parallel start relaxed. The list leaves out further states, from −1.7 up.", "The electrons with a U may settle in several states, and this is the lowest that a search found in this cell."]}}